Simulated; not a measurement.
{"formula": "SrNi2Rh", "space_group": "R3m", "property": "magnetic ground state among collinear orders", "method": {"name": "r²SCAN", "program": "dft", "known_error": "On metals of V to Ni other than oxides and halides in our tests, it told rightly whether a magnet has a net moment or is an antiferromagnet in 82 of 96, made strong magnets' net moments 14% too large on average, and gave moments to 13 of 22 that have no magnetic order. Its competing phases and elements may have used any of our builds. Put on one zero, their energies agreed within 0.13 meV per atom in nine of ten, but about one magnetic run in fifty ended in another state."}, "notes": ["The moments are spins alone, and a site's is that within a sphere whose radius is about 0.4 of its atom's shortest bond.", "A label such as Ni1 counts that element's sites, in the structure's order.", "Moments that are too large can reverse the polarisation's sign, as they do in iron.", "In our tests r²SCAN made most magnetic metals' net moments too large, a few by over half. A weak moment can be several times too large, and even a large one may not be real."], "caution": "Some of these results are doubtful; see the notes after them.", "values": {"magnetic_order": "ferromagnetic", "kind_of_order_is_decided_in_this_method": false, "net_moment_μB_per_formula_unit": 1.68, "magnetisation_T": 0.25, "site_moments_μB": {"Ni1": 0.67, "Ni2": 0.69, "Rh": 0.58}, "spin_polarisation_at_fermi_level_percent": -35, "list_of_orders": [{"order": "parallel spins", "energy_meV_per_magnetic_atom": 0}, {"order": "spins opposed in none of the Rh–Rh pairs at 4.17 Å and all of the Ni2–Rh pairs at 4.94 Å", "energy_meV_per_magnetic_atom": 0.5}, {"order": "spins opposed in 1/3 of the Rh–Rh pairs at 4.17 Å and none of the Ni2–Rh pairs at 4.94 Å (0.4 μB on only half of the Ni and 0.2 μB on Rh)", "energy_meV_per_magnetic_atom": 10.2}]}, "structure": {"cell": {"a": 4.174, "c": 15.69}, "sites": [["Sr", "3a", 0, 0, 0], ["Ni", "3a", 0, 0, 0.1817], ["Ni", "3a", 0, 0, 0.501], ["Rh", "3a", 0, 0, 0.8156]], "relaxed_in": "r²SCAN", "starting_structure": "a calculated one from the Alexandria database"}, "ground_state": {"method": "r²SCAN", "program": "dft", "energy_above_hull_meV_per_atom": 64}, "notes_on_the_results": {"notes": ["By their coarse meshes of k-points, the list's energies can be several meV off.", "The polarisation is averaged over about 0.1 eV, and is negative since it favours the minority spin.", "Another structure of this formula, one from Alexandria in space group R-3m, lies 16 meV per atom below the crystal.", "The magnetic order is undecided, since the lowest states are too close to rank with confidence. One of them has opposed spins and no net moment, and the values are for another.", "This is the lowest state found from 18 collinear starts. The list's distances and energies, per Ni or Rh atom, are from rougher runs with fewer k-points, on the structure relaxed from parallel spins. With the two compared states relaxed and with the full k-points, the best other state lies 0.2 meV per Ni or Rh atom higher. The list leaves out the state without moments, which lies at +13.0."]}}